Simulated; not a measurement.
{"formula": "Cs2HfBrCl5", "space_group": "I4mm", "property": "band gap", "method": {"name": "HSE06, without phonons or spin–orbit coupling, but for the values that name the coupling", "program": "dft"}, "notes": ["The change that spin–orbit coupling makes to the gap is from HSE06 made self-consistent with it.", "Coordinates of k are in the reciprocal axes of the conventional cell."], "values": {"band_gap_eV": 4.98, "gap_type": "direct", "valence_top_at": "Γ", "conduction_bottom_at": "Γ", "least_direct_gap_eV": 4.98, "band_gap_with_spin_orbit_eV": 4.79, "least_direct_gap_with_spin_orbit_eV": 4.79}, "structure": {"cell": {"a": 7.37, "c": 10.311}, "sites": [["Cs", "4b", 0, 0.5, 0], ["Hf", "2a", 0, 0, 0.2485], ["Br", "2a", 0, 0, 0.503], ["Cl", "2a", 0, 0, 0.0112], ["Cl", "8c", 0.2354, 0.2354, 0.2506]], "relaxed_in": "r²SCAN+rVV10", "starting_structure": "a calculated one from the Alexandria database"}, "ground_state": {"method": "r²SCAN+rVV10", "program": "dft", "energy_above_hull_meV_per_atom": 2, "band_gap_eV": 4.12, "band_gap_with_spin_orbit_eV": 3.94, "magnetic_order": "none"}, "notes_on_the_results": {"notes": ["The conduction bands are as low at the zone-boundary point k = (0.5, 0.5, 0), to within 0.01 eV."], "on_the_method": {"known_error": "In our tests on ten ionic halides to which it gave 4 to 6 eV, HSE06 was 1.1 to 2.6 eV narrower than the measured band gap."}}, "run_times": {"this_property": ["HSE06 single point with band energies (9 atoms, 3×3×3 k-mesh, bands at 6 k-points): 38 s on 16 vCPUs (Intel Xeon).", "HSE06 single point (9 atoms, 16 k-points): 6 s on 16 vCPUs (Intel Xeon).", "HSE06+SOC single point (9 atoms, 16 k-points): 50 s on 16 vCPUs (Intel Xeon).", "Together these used 25 vCPU-minutes."]}}